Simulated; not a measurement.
{"formula": "Mg2SiO4", "space_group": "Pnma", "property": "point defect", "of": {"defect": "O vacancy", "site": ["O", "8d", 0.163, 0.5326, 0.2764]}, "method": {"name": "r²SCAN supercell at one k-point, searched from several starting structures in PBEsol, corrected for its size, and set against HSE06's band edges", "program": "VASP 6.6.1, with our DFT code for the band edges and the permittivity, and pydefect 0.10.1 for the correction", "known_error": "Seven anion vacancies' levels were 0.6 eV from measured ones on average; formation energies were 0.5 eV off for Schottky and Frenkel pairs, nearly all in halides, and a like calculation of neutral oxygen vacancies was 0.8 eV off."}, "notes": ["The remaining notes are on the crystal's structure and ground state.", "The gap in r²SCAN is typically 20 to 30% too narrow, by our tests."], "caution": "Some of these results are doubtful; see the notes after them.", "values": {"host_band_gap_eV": 6.7, "stable_charges": [2, 1, 0], "further_charges_may_be_stable": true, "transition_levels": [{"charges": "+2/+1", "above_valence_band_eV": 3.23, "below_conduction_band_eV": 3.46}, {"charges": "+1/0", "above_valence_band_eV": 3.28, "below_conduction_band_eV": 3.42}], "formation_energy_with_fermi_level_at_valence_band_top_eV": {"+2": -4.91, "+1": -1.68, "0": 1.6}, "formation_energy_with_fermi_level_in_mid_gap_eV": 1.6, "growth_for_these_energies": {"favours_the_defect": "most", "chemical_potentials_from_elements_at_0_K_eV": {"O": -4.83}, "in_equilibrium_with": ["elemental Si", "solid MgO from the Materials Project"]}, "opposite_growth": {"chemical_potentials_from_elements_at_0_K_eV": {"O": -1.1}, "in_equilibrium_with": ["O₂ gas at 1000 K and 1 bar"], "adds_to_formation_energy_eV": 3.73}, "unpaired_electrons": {"+2": 0, "+1": 1, "0": 0}, "capture_of_a_carrier": {"charge_before": 1, "captures": "electron", "zero_phonon_line_eV": 3.42, "relaxation_energy_eV": 1.44, "mean_phonon_energy_meV": 72, "huang_rhys_factor": 19.9, "classical_barrier_to_nonradiative_capture_eV": 0.68, "emission_peak_if_radiative_eV": 1.98, "emission_width_at_300_K_eV": 0.81}}, "structure": {"cell": {"a": 10.184, "b": 5.974, "c": 4.752}, "sites": [["Mg", "4a", 0, 0, 0], ["Mg", "4c", 0.2232, 0.25, 0.4913], ["Si", "4c", 0.4062, 0.25, 0.9259], ["O", "4c", 0.0535, 0.25, 0.7221], ["O", "4c", 0.4085, 0.25, 0.2659], ["O", "8d", 0.163, 0.5326, 0.2764]], "relaxed_in": "r²SCAN", "starting_structure": "a measured one from the Crystallography Open Database"}, "ground_state": {"method": "r²SCAN", "program": "our DFT code", "energy_above_hull_meV_per_atom": 0, "magnetic_order": "none"}, "notes_on_the_results": {"notes": ["Charges from +2 to 0 were calculated, in a supercell of 112 atoms whose images lie 11.2 Å apart. There, at one mean-value k-point, away from Γ, VASP relaxed seven defect structures with PBEsol, and then, with r²SCAN, the best at each charge that the defect held. A relaxation stops, often at its first step in the second functional, once it is predicted to gain under 4 meV more in the first or 8 meV in the second, and that gain is counted. One that runs out of steps may have up to 50 meV left. The size correction (after Kumagai and Oba) uses a static permittivity of 6.7 to 7.2 by axis. Of three sites it is on the one that is lowest at a charge of +2, by 0.91 and 2.45 eV in PBEsol. Its other charges were started only there, and on another site its levels may differ.", "Aligned by the mean electrostatic potential, HSE06's valence-band top lies 0.86 eV below r²SCAN's, and its conduction-band bottom 0.19 eV above r²SCAN's, whose gap is 5.65 eV with the supercell's settings. Unless it is said below, a deep level stays put while those edges move, so its depth changes by that edge's shift.", "At a charge of +2, its nearest Si (at first 1.64 Å away) moves about 0.85 Å outwards. At a charge of +1, with one unpaired electron and 72% of the atoms' spin on one Si and two O, its nearest Si (at first 1.64 Å away) moves by under 0.05 Å on average. At a charge of 0, its nearest Si (at first 1.64 Å away) moves about 0.2 Å inwards.", "At a charge of +1 the defect can capture an electron from the conduction-band bottom, which frees 3.42 eV. The atoms then move, by 1.9 amu^½ Å in mass-weighted distance, and give 1.44 eV to phonons, so the emission peaks at 1.98 eV. Of that relaxation, 0.42 eV is the correction for the cell's size, mostly for the ions' polarisation beyond it. The motion and its forces are only those within the cell. By the forces that set off that motion, the phonons' mean energy is 72 meV, and so the Huang–Rhys factor is 20. That makes the band 0.76 eV wide at half its height in the cold, and 0.81 eV at 300 K. The two states' parabolas cross 0.68 eV up, which is the classical barrier to capture without light. Any error in HSE06's gap passes into these energies. Stiff modes rule the phonons' mean energy, so the Huang–Rhys factor is a lower bound. In our tests in GaN, this method's emission peaks were 0.15 to 0.9 eV too low.", "No run was made at a negative charge, since the search stops where PBEsol shows no level of the defect's own for more electrons, so such a state isn't ruled out.", "O₂ is taken as no richer than at 1000 K and 1 bar, and all else is at 0 K. With the Fermi level less than 2.45 eV above the valence-band top its energy is below zero, so it would form until it had pushed the Fermi level back.", "The charge +1 is stable by only 0.02 eV, which is within this method's error, so it may not be stable at all. HSE06 often makes so wide a gap too narrow, by a few tenths of an eV or, in the widest, by over 2 eV, so levels may lie further from one edge or both than is given, and one just inside the true gap may be missed. The edges' error also passes into the formation energies of charged states, and of those with a shallow or localised carrier.", "The remaining notes are on the crystal's structure and ground state.", "Only estimates put some other structures of this formula higher, so one may still be lower. They rest partly on a stored DFT result in ABINIT's r²SCAN, shifted by a fit to the scale of our DFT code's r²SCAN, and partly on structures that a learned potential relaxed, and DFT didn't."]}, "run_times": {"this_property": ["Our DFT code, r²SCAN single point (28 atoms, 36 k-points): 11 s on 4 vCPUs (AMD EPYC).", "Our DFT code, HSE06 single point (28 atoms, 16 k-points): 35 s on 16 vCPUs (AMD EPYC).", "Our DFT code, r²SCAN single point with band energies (28 atoms, 90 k-points, bands at 4 k-points): 19 s on 4 vCPUs (AMD EPYC).", "Our DFT code, r²SCAN DFPT Γ-point phonons, permittivity and Born charges with their ground state (28 atoms, 36 k-points, further k-points of its own for the field's response): 73 s on 16 vCPUs (Intel Xeon).", "pydefect, finite-size charge corrections, 9 runs: 2 to 3 s each on 4 vCPUs (AMD EPYC), summing to 22 s.", "Its runs, timed or not, include those on the perfect crystal, and any on an element, but not those behind its hull of competing phases."]}}